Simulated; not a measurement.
{"series": "Responses to fields and strains: ZrO2 with 4 X on cation sites and 2 anion vacancies, in a cell of 32 formula units, with the dopants in quasi-random arrangement 3, stress-free", "what_changes": "the element X", "about": "These values are gathered from the members' own records, and the series may have further members that aren't given here. A pair of members is compared in the methods that have both. The methods disagree on it if two put it in opposite orders, each by more than any stated margin, and it's otherwise too close to tell if one is within that margin. Signs are counted likewise. A percentage is null where the mean size is within the margin. Agreement between methods doesn't show that they're right.", "quantities": [{"quantity": "the polar phase's mean static permittivity", "methods_and_checks": ["DFT, for one domain at 0 K, from structures that the learned potential PET-MAD proposed. Each functional has its own relaxations. Against measurements, the static permittivity of stress-free cells in r²SCAN+rVV10 had errors of −31 to +145% (8 values) in HfO2 and its alloys and −11 to +27% (6 values) in ZrO2 and its alloys."], "members": [{"member": "Al", "note": "No value in r²SCAN+rVV10. It relaxed to a structure nearer to the tetragonal phase."}, {"member": "Y", "r²SCAN+rVV10": 25.6, "r²SCAN": 26.2, "PBEsol": 27.1, "LDA": 26.1, "HSE06": 25.3}, {"member": "La", "r²SCAN+rVV10": 27.1, "r²SCAN": 27.6, "PBEsol": 28.5, "LDA": 27.9, "HSE06": 26.8}], "agreement": {"margin": 0.3, "all methods": {"on_each_member's_sign": {"agree": 2, "disagree": 0}, "on_each_pair's_order": {"agree": 1, "disagree": 0}}, "r²SCAN against r²SCAN+rVV10": {"on_each_member's_sign": {"agree": 2, "disagree": 0}, "on_each_pair's_order": {"agree": 1, "disagree": 0}, "mean_difference": 0.55, "mean_absolute_difference_as_percent_of_the_mean_size": 2.1, "mean_absolute_difference_in_changes_between_members_as_percent_of_their_mean_size": 6.7}, "PBEsol against r²SCAN+rVV10": {"on_each_member's_sign": {"agree": 2, "disagree": 0}, "on_each_pair's_order": {"agree": 1, "disagree": 0}, "mean_difference": 1.45, "mean_absolute_difference_as_percent_of_the_mean_size": 5.5, "mean_absolute_difference_in_changes_between_members_as_percent_of_their_mean_size": 6.7}, "LDA against r²SCAN+rVV10": {"on_each_member's_sign": {"agree": 2, "disagree": 0}, "on_each_pair's_order": {"agree": 1, "disagree": 0}, "mean_difference": 0.65, "mean_absolute_difference_as_percent_of_the_mean_size": 2.5, "mean_absolute_difference_in_changes_between_members_as_percent_of_their_mean_size": 20.0}, "HSE06 against r²SCAN+rVV10": {"on_each_member's_sign": {"agree": 2, "disagree": 0}, "on_each_pair's_order": {"agree": 1, "disagree": 0}, "mean_difference": -0.3, "mean_absolute_difference_as_percent_of_the_mean_size": 1.1, "mean_absolute_difference_in_changes_between_members_as_percent_of_their_mean_size": 0.0}}}, {"quantity": "the polar phase's e33, in C/m²", "methods_and_checks": ["DFT, for one domain at 0 K, from structures that the learned potential PET-MAD proposed. Each functional has its own relaxations. Signs are for an axis along the polarisation, as counted from the fluorite structure. This quantity wasn't checked against measurements in HfO2 or ZrO2."], "members": [{"member": "Al", "note": "No value in r²SCAN+rVV10. It relaxed to a structure nearer to the tetragonal phase."}, {"member": "Y", "r²SCAN": -0.95, "PBEsol": -0.99, "LDA": -0.99, "HSE06": -0.87}, {"member": "La", "r²SCAN": -1.34, "PBEsol": -1.29, "LDA": -0.99, "HSE06": -1.31}]}, {"quantity": "the polar phase's d33 with its plane clamped, in pm/V", "methods_and_checks": ["DFT, for one domain at 0 K, from structures that the learned potential PET-MAD proposed. Each functional has its own relaxations. Signs are for an axis along the polarisation, as counted from the fluorite structure. This quantity wasn't checked against measurements in HfO2 or ZrO2."], "members": [{"member": "Al", "note": "No value in r²SCAN+rVV10. It relaxed to a structure nearer to the tetragonal phase."}, {"member": "Y", "r²SCAN": -2.64, "PBEsol": -2.85, "LDA": -2.67, "HSE06": -2.34}, {"member": "La", "r²SCAN": -4.4, "PBEsol": -4.42, "LDA": -3.36, "HSE06": -4.07}]}, {"quantity": "the tetragonal phase's mean static permittivity", "methods_and_checks": ["DFT, for one domain at 0 K, from structures that the learned potential PET-MAD proposed. Each functional has its own relaxations. Against measurements, the static permittivity of stress-free cells in r²SCAN+rVV10 had errors of −31 to +145% (8 values) in HfO2 and its alloys and −11 to +27% (6 values) in ZrO2 and its alloys."], "members": [{"member": "Al", "note": "In every method the tetragonal cell has distorted with the cell's own period, and only 57% of the Hf and Zr that could have eight bonds keep them. That can halve its permittivity.", "r²SCAN+rVV10": 27.0, "r²SCAN": 27.6, "PBEsol": 29.2, "LDA": 27.6, "HSE06": 26.8}, {"member": "Y", "r²SCAN+rVV10": 34.1, "r²SCAN": 41.7, "PBEsol": 36.1, "LDA": 31.9, "HSE06": 40.2}, {"member": "La", "note": "In every method the tetragonal cell has distorted with the cell's own period, and only 19 to 38% of the Hf and Zr that could have eight bonds keep them. That can halve its permittivity.", "r²SCAN+rVV10": 33.2, "r²SCAN": 33.6, "PBEsol": 74.1, "LDA": 33.4, "HSE06": 32.4}], "agreement": {"margin": 0.3, "all methods": {"on_each_member's_sign": {"disagree": 0}, "on_each_pair's_order": {"agree": 2, "disagree": 1}}, "r²SCAN against r²SCAN+rVV10": {"on_each_member's_sign": {"disagree": 0}, "on_each_pair's_order": {"disagree": 0}, "mean_difference": 2.87, "mean_absolute_difference_as_percent_of_the_mean_size": 9.1, "mean_absolute_difference_in_changes_between_members_as_percent_of_their_mean_size": 101.4}, "PBEsol against r²SCAN+rVV10": {"on_each_member's_sign": {"disagree": 0}, "on_each_pair's_order": {"agree": 2, "disagree": 1}, "mean_difference": 15.0, "mean_absolute_difference_as_percent_of_the_mean_size": 47.8, "mean_absolute_difference_in_changes_between_members_as_percent_of_their_mean_size": 547.9}, "LDA against r²SCAN+rVV10": {"on_each_member's_sign": {"disagree": 0}, "on_each_pair's_order": {"agree": 2, "disagree": 1}, "mean_difference": -0.467, "mean_absolute_difference_as_percent_of_the_mean_size": 3.2, "mean_absolute_difference_in_changes_between_members_as_percent_of_their_mean_size": 39.4}, "HSE06 against r²SCAN+rVV10": {"on_each_member's_sign": {"disagree": 0}, "on_each_pair's_order": {"disagree": 0}, "mean_difference": 1.7, "mean_absolute_difference_as_percent_of_the_mean_size": 7.5, "mean_absolute_difference_in_changes_between_members_as_percent_of_their_mean_size": 97.2}}}, {"quantity": "the monoclinic phase's mean static permittivity", "methods_and_checks": ["DFT, for one domain at 0 K, from structures that the learned potential PET-MAD proposed. Each functional has its own relaxations. Against measurements, the static permittivity of stress-free cells in r²SCAN+rVV10 had errors of −31 to +145% (8 values) in HfO2 and its alloys and −11 to +27% (6 values) in ZrO2 and its alloys."], "members": [{"member": "Al", "r²SCAN+rVV10": 19.0, "r²SCAN": 19.3, "PBEsol": 19.9, "LDA": 18.9, "HSE06": 18.8}, {"member": "Y", "r²SCAN+rVV10": 19.0, "r²SCAN": 19.4, "PBEsol": 19.8, "LDA": 18.6, "HSE06": 18.7}, {"member": "La", "note": "Its own record lists a doubt. Of two searches for the stress-free monoclinic phase, before any neutral vacancy was added, the less distorted cell was kept, which lay 19% of the way to another phase or variant. The other, at 39%, was 2 meV per formula unit lower in r²SCAN+rVV10.", "r²SCAN+rVV10": 21.9, "r²SCAN": 23.1, "PBEsol": 23.2, "LDA": 21.4, "HSE06": 22.0}], "agreement": {"margin": 0.2, "all methods": {"on_each_member's_sign": {"disagree": 0}, "on_each_pair's_order": {"agree": 2, "disagree": 0, "too_close_to_tell": 1}}, "r²SCAN against r²SCAN+rVV10": {"on_each_member's_sign": {"disagree": 0}, "on_each_pair's_order": {"agree": 2, "disagree": 0, "too_close_to_tell": 1}, "mean_difference": 0.633, "mean_absolute_difference_as_percent_of_the_mean_size": 3.2, "mean_absolute_difference_in_changes_between_members_as_percent_of_their_mean_size": 31.0}, "PBEsol against r²SCAN+rVV10": {"on_each_member's_sign": {"disagree": 0}, "on_each_pair's_order": {"agree": 2, "disagree": 0, "too_close_to_tell": 1}, "mean_difference": 1.0, "mean_absolute_difference_as_percent_of_the_mean_size": 5.0, "mean_absolute_difference_in_changes_between_members_as_percent_of_their_mean_size": 17.2}, "LDA against r²SCAN+rVV10": {"on_each_member's_sign": {"disagree": 0}, "on_each_pair's_order": {"agree": 2, "disagree": 0, "too_close_to_tell": 1}, "mean_difference": -0.333, "mean_absolute_difference_as_percent_of_the_mean_size": 1.7, "mean_absolute_difference_in_changes_between_members_as_percent_of_their_mean_size": 13.8}, "HSE06 against r²SCAN+rVV10": {"on_each_member's_sign": {"disagree": 0}, "on_each_pair's_order": {"agree": 2, "disagree": 0, "too_close_to_tell": 1}, "mean_difference": -0.133, "mean_absolute_difference_as_percent_of_the_mean_size": 1.0, "mean_absolute_difference_in_changes_between_members_as_percent_of_their_mean_size": 13.8}}}]}